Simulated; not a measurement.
{"formula": "NaBaPdH3", "space_group": "P6_3/mmc", "property": "point defect", "of": {"defect": "H vacancy"}, "method": {"name": "r²SCAN supercell at one k-point, searched from several starting structures in PBEsol, corrected for its size, and set against HSE06's band edges", "program": "VASP 6.6.1, with our DFT code for the band edges and the permittivity, and pydefect 0.10.1 for the correction"}, "notes": ["Charges from +3 to −1 were calculated, in a supercell of 72 atoms whose images lie 10.5 Å apart. There, at one mean-value k-point, away from Γ, VASP relaxed nine defect structures with PBEsol, and then, with r²SCAN, the best at each charge that the defect held. A relaxation stops, often at its first step in the second functional, once it is predicted to gain under 4 meV more in the first or 8 meV in the second, and that gain is counted. One that runs out of steps may have up to 50 meV left. The size correction (after Kumagai and Oba) uses a static permittivity of 12.8 to 17.0 by axis.", "The remaining notes are on the crystal's structure and ground state.", "The gap in r²SCAN is typically 20 to 30% too narrow, by our tests."], "caution": "Some of these results are doubtful; see the notes after them.", "structure": {"cell": {"a": 6.066, "c": 6.055}, "sites": [["Na", "2a", 0, 0, 0], ["Ba", "2c", "1/3", "2/3", 0.25], ["Pd", "2d", "1/3", "2/3", 0.75], ["H", "6h", 0.8312, 0.6624, 0.25]], "relaxed_in": "r²SCAN", "starting_structure": "a calculated one from the Materials Project"}, "values": {"host_band_gap_eV": 2.34, "stable_charges": [1, 0, -1], "transition_levels": [{"charges": "+1/0", "above_valence_band_eV": 1.32, "below_conduction_band_eV": 1.02}, {"charges": "0/-1", "above_valence_band_eV": 1.86, "below_conduction_band_eV": 0.48}], "formation_energy_with_fermi_level_at_valence_band_top_eV": {"+3": -0.23, "+1": -0.76, "0": 0.57, "-1": 2.43}, "formation_energy_with_fermi_level_in_mid_gap_eV": 0.42, "growth_for_these_energies": {"chemical_potentials_from_elements_at_0_K_eV": {"H": -0.54}, "in_equilibrium_with": ["solid Ba₂PdH₄ from the Materials Project", "solid BaPd₂ from the Materials Project", "solid NaH from the Materials Project"]}, "unpaired_electrons": {"+1": 0, "0": 1, "-1": 0}, "capture_of_a_carrier": {"charge_before": 0, "captures": "hole", "zero_phonon_line_eV": 1.32, "relaxation_energy_eV": 0.51, "mean_phonon_energy_meV": 45, "huang_rhys_factor": 11.2, "classical_barrier_to_nonradiative_capture_eV": 0.32, "emission_peak_if_radiative_eV": 0.81, "emission_width_at_300_K_eV": 0.43}}, "ground_state": {"method": "r²SCAN", "program": "our DFT code", "energy_above_hull_meV_per_atom": 0, "magnetic_order": "none"}, "notes_on_the_results": {"notes": ["Aligned by the mean electrostatic potential, HSE06's valence-band top lies 0.44 eV below r²SCAN's, and its conduction-band bottom 0.12 eV above r²SCAN's, whose gap is 1.78 eV with the supercell's settings. Unless it is said below, a deep level stays put while those edges move, so its depth changes by that edge's shift.", "At a charge of +1, its nearest Pd (at first 1.73 Å away) moves about 0.4 Å outwards. At a charge of 0, with one unpaired electron and 53% of the atoms' spin on one Pd and four Ba, its nearest Pd (at first 1.73 Å away) moves about 0.3 Å outwards. At a charge of −1, its nearest Pd (at first 1.73 Å away) moves about 0.1 Å inwards.", "By these energies the crystal can't form from H₂ at 1000 K and 1 bar (−0.71 eV for H), so the growth that needs the least of that gas is taken, whether or not it is the best.", "At a charge of 0 the defect can capture a hole from the valence-band top, which frees 1.32 eV. The atoms then move, by 3.6 amu^½ Å in mass-weighted distance, and give 0.51 eV to phonons, so the emission peaks at 0.81 eV. Of that relaxation, 0.21 eV is the correction for the cell's size, mostly for the ions' polarisation beyond it. The motion and its forces are only those within the cell. By the forces that set off that motion, the phonons' mean energy is 45 meV, and so the Huang–Rhys factor is 11. That makes the band 0.36 eV wide at half its height in the cold, and 0.43 eV at 300 K. The two states' parabolas cross 0.32 eV up, which is the classical barrier to capture without light. Any error in HSE06's gap passes into these energies. Stiff modes rule the phonons' mean energy, so the Huang–Rhys factor is a lower bound. In our tests in GaN, this method's emission peaks were 0.15 to 0.9 eV too low.", "With the Fermi level less than 0.76 eV above the valence-band top its energy is below zero, so it would form until it had pushed the Fermi level back.", "At a charge of +3, where it isn't stable, the last carriers may be the band's own, which only so small a cell holds near the defect."], "on_the_method": {"known_error": "This sort of defect wasn't checked systematically, but donors' levels deeper than 0.1 eV were 0.4 eV from measured ones on average, and anion vacancies' 0.6 eV; formation energies were 0.5 eV off for Schottky and Frenkel pairs, nearly all in halides, and a like calculation of neutral oxygen vacancies was 0.8 eV off."}}, "run_times": {"this_property": ["Our DFT code, r²SCAN single point (12 atoms, 4×4×4 k-mesh): 6 s on 4 vCPUs (AMD EPYC).", "Our DFT code, HSE06 single point with band energies (12 atoms, 4×4×4 k-mesh, bands at 4 k-points): 49 s on 16 vCPUs (AMD EPYC).", "Our DFT code, r²SCAN single point with band energies (12 atoms, 5×5×5 k-mesh, bands at 4 k-points): 8 s on 4 vCPUs (AMD EPYC).", "Our DFT code, r²SCAN DFPT Γ-point phonons, permittivity and Born charges with their ground state (12 atoms, 5×5×5 k-mesh, further k-points of its own for the field's response): 33 s on 16 vCPUs (AMD EPYC).", "Our DFT code, r²SCAN DFPT Γ-point phonons with their ground state (12 atoms, 7×7×7 k-mesh): 29 s on 16 vCPUs (AMD EPYC).", "pydefect, finite-size charge corrections, 11 runs: 2 to 3 s each on 4 vCPUs (AMD EPYC), summing to 27 s.", "Its runs, timed or not, include those on the perfect crystal, and any on an element, but not those behind its hull of competing phases."]}}